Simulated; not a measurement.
{"series": "Selective deposition: BuSH [butanethiol] on each surface", "what_changes": "the surface", "about": "These values are gathered from the members' own records, and the series may have further members that aren't given here. A pair of members is compared in the methods that have both. The methods disagree on it if two put it in opposite orders, each by more than any stated margin, and it's otherwise too close to tell if one is within that margin. Signs are counted likewise. A percentage is null where the mean size is within the margin. Agreement between methods doesn't show that they're right.", "quantities": [{"quantity": "the whole molecule's adsorption energy, in eV", "methods_and_checks": ["Plane-wave PAW DFT on slabs in the DFT code. Learned potentials proposed the structures, r²SCAN+rVV10 converged them, and any other method is a single point on those. Energies have no zero-point terms. The fastest of the searched reactions is taken for each member, by transition-state theory at 250 °C and 10 Pa, so its sort can change along the series. No rate can exceed the gas's collisions with a site. A star marks what is bound to the surface, and an amorphous face is one small patch, whose sites may not be typical. A product can fall back until its by-product leaves, or until a further step uses it up, which is assumed to take a second. An H atom that splits off an arriving molecule on a metal is assumed not to return. This method's transition states missed our check against measurements: r²SCAN+rVV10 put 18 of 19, mostly of small molecules on silicon and metals, lower against the gas than experiments do, and was off by 0.38 eV on average (76% of their mean size, or 3.7 decades in a rate at 250 °C), and rev-vdW-DF2 by 0.30 eV (59%). A second check judged r²SCAN+rVV10's mean errors by pass marks that we fixed beforehand. Its measurements are mostly of small molecules, and its desorptions mostly of weakly bound ones, near 200 K. The 55 free-energy barriers to desorption from metals were 22% off, mostly too high, which passes, but is no better than guessing one value for all (rev-vdW-DF2 was 30% off, mostly too low, and misses). Without Au and Ag r²SCAN+rVV10's error is 32%, which would miss. The 31 on bare oxides and graphite were 18% off, which passes (rev-vdW-DF2 was 29% off, and misses). The 20 prefactors of desorption were 1.5 decades off, mostly too high, which only just passes, but is no better than guessing one value for all. The 16 free-energy barriers to a first reaction on metals were 26% off, mostly too low, which misses (rev-vdW-DF2 was 26% off, mostly too low, and misses). The 14 free-energy barriers to a layer's decomposition on metals were 51% off, mostly too high, which misses, and is no better than guessing one value for all (rev-vdW-DF2 was 50% off, and misses). The worst was four times too high, in a perfect layer that left its fragments no free site, and 3 more layers gave no value. The 10 chances that a precursor reacts at a collision were 4.2 decades off, too high in 8, which misses, and is no better than guessing one value for all (rev-vdW-DF2 was 4.0 decades off, too high in 8, and misses). About half of those references are our estimates from the dose that saturates a face, whereas the calculation is for its best site. The 12 chances that H₂ or CH₄ reacts at a collision with a metal were 1.6 decades off, too high in 12, which passes (rev-vdW-DF2 was 1.0 decades off, too high in 10, and passes). The 43 full layers' densities were 27% off, which misses. On metals the outcome was right for 42 of 43 molecules that react on heating, and 18 of 27 that leave whole, which misses. Another 5 of its slowest cases hadn't ended. No rate was checked for a precursor of Mo, Ru or Hf, on a native oxide, or for any precursor on a layer. These are calculated steps on ideal slabs, and no forecast of whether or where a film grows, even where the methods agree. A rule that we built on such steps called 22 of 50 published cases of selective deposition rightly (44%), where always saying “no selectivity” gets 25."], "members": [{"member": "4H-SiC(0001), with one H on each top Si atom", "r²SCAN+rVV10": -0.37, "rev-vdW-DF2": -0.37, "optB88-vdW": -0.51, "HSE06-D3(BJ)": -0.5, "ωB97M-V": -0.46}, {"member": "4H-SiC(0001), with one OH on each top Si atom", "r²SCAN+rVV10": -0.53, "optB88-vdW": -0.64, "HSE06-D3(BJ)": -0.54, "ωB97M-V": -0.57}, {"member": "AlN(0001), with NH₂ on three in four of the top Al atoms and NH₃ on the rest", "rev-vdW-DF2": -0.48, "optB88-vdW": -0.66, "HSE06-D3(BJ)": -0.57, "ωB97M-V": -0.57}, {"member": "Co(0001), with a full layer of H in fcc hollows", "r²SCAN+rVV10": -0.58, "rev-vdW-DF2": -0.53, "optB88-vdW": -0.68}, {"member": "Cu(100), with half a layer of Cl in fourfold hollows (c(2×2))", "r²SCAN+rVV10": -0.43, "rev-vdW-DF2": -0.39, "optB88-vdW": -0.54}, {"member": "Cu₂O(100) with 5.6 bridging OH per nm² (a model of copper's native oxide)", "r²SCAN+rVV10": -0.78, "rev-vdW-DF2": -0.67, "optB88-vdW": -0.83, "HSE06-D3(BJ)": -0.86}, {"member": "GaN(0001), with OH on three in four of the top Ga atoms and H₂O on the rest", "r²SCAN+rVV10": -0.66, "rev-vdW-DF2": -0.58, "optB88-vdW": -0.75, "HSE06-D3(BJ)": -0.67, "ωB97M-V": -0.61}, {"member": "Ge(100)-(2×1), with one H on each dimer atom", "note": "Our H-terminated Ge(100) is taken to keep all its H, but a dimer's loss of H₂ costs only 1.3 eV on average in r²SCAN+rVV10. So a hot face has some bare dimers, whose reactions are left out, and can outweigh those that are given.", "r²SCAN+rVV10": -0.39, "rev-vdW-DF2": -0.36, "optB88-vdW": -0.5, "HSE06-D3(BJ)": -0.52, "ωB97M-V": -0.49}, {"member": "Mo(110), with half a layer of O in threefold hollows (2×1)", "r²SCAN+rVV10": -1.45, "rev-vdW-DF2": -1.29, "optB88-vdW": -1.4}, {"member": "Ru(0001), with a full layer of H in fcc hollows", "r²SCAN+rVV10": -0.65, "rev-vdW-DF2": -0.56, "optB88-vdW": -0.69}, {"member": "Ru(0001), with a quarter layer of O in hcp hollows (2×2)", "r²SCAN+rVV10": -1.9, "rev-vdW-DF2": -1.67}, {"member": "Si(100)-(2×1), with one Cl on each dimer atom", "r²SCAN+rVV10": -0.36, "rev-vdW-DF2": -0.33, "optB88-vdW": -0.47, "HSE06-D3(BJ)": -0.39}, {"member": "Si(100)-(2×1), with one H on each dimer atom", "note": "Our H-terminated Si(100) is taken to keep all its H, but a dimer's loss of H₂ costs only 2.2 eV on average in r²SCAN+rVV10. So a hot face has some bare dimers, whose reactions are left out, and can outweigh those that are given.", "r²SCAN+rVV10": -0.36, "rev-vdW-DF2": -0.38, "optB88-vdW": -0.51, "HSE06-D3(BJ)": -0.49, "ωB97M-V": -0.47}, {"member": "Si(100)-(2×1), with one NH₂ and one H on each dimer, and every NH₂ on the same side of the row", "r²SCAN+rVV10": -0.54, "rev-vdW-DF2": -0.53, "optB88-vdW": -0.66, "HSE06-D3(BJ)": -0.61, "ωB97M-V": -0.58}, {"member": "Si(100)-(2×1), with one OH and one H on each dimer, and every OH on the same side of the row", "r²SCAN+rVV10": -0.66, "rev-vdW-DF2": -0.65, "optB88-vdW": -0.78, "HSE06-D3(BJ)": -0.71, "ωB97M-V": -0.65}, {"member": "Si(110), with one H on each top Si atom", "r²SCAN+rVV10": -0.38, "rev-vdW-DF2": -0.39, "optB88-vdW": -0.52, "HSE06-D3(BJ)": -0.47, "ωB97M-V": -0.47}, {"member": "Si₀.₅Ge₀.₅(100), with OH on each dimer's Si and H on its Ge, on alternate sides of the row", "r²SCAN+rVV10": -0.68, "rev-vdW-DF2": -0.64, "optB88-vdW": -0.77, "ωB97M-V": -0.66}, {"member": "Si₀.₅Ge₀.₅(100)-(2×1), with one H on each dimer atom", "note": "Our H-terminated SiGe(100) is taken to keep all its H, but a dimer's loss of H₂ costs only 1.7 eV on average in r²SCAN+rVV10. So a hot face has some bare dimers, whose reactions are left out, and can outweigh those that are given.", "r²SCAN+rVV10": -0.39, "rev-vdW-DF2": -0.38, "optB88-vdW": -0.51, "HSE06-D3(BJ)": -0.5, "ωB97M-V": -0.49}, {"member": "TiN(111), with a full layer of F in the places of the next N", "rev-vdW-DF2": -0.38, "optB88-vdW": -0.57}, {"member": "TiN(111), with a full layer of NH in the places of the next N", "r²SCAN+rVV10": -0.6, "rev-vdW-DF2": -0.52, "optB88-vdW": -0.68}, {"member": "TiN(111), with a full layer of O in the places of the next N, and H on one O in three", "note": "Our oxidised TiN ends in a closed, ordered layer, in which each O is bonded to three Ti, with no terminal OH or open Ti. In r²SCAN+rVV10 at 250 °C, eight inhibitors reacted 3 to 26 decades more slowly on it than on our amorphous TiO₂, so a real, disordered oxide on TiN may be far more reactive.", "r²SCAN+rVV10": -0.87, "rev-vdW-DF2": -0.79, "optB88-vdW": -0.96}, {"member": "W(110), with half a layer of O in threefold hollows (2×1)", "r²SCAN+rVV10": -1.39, "rev-vdW-DF2": -1.23, "optB88-vdW": -1.33}, {"member": "a disordered RuO₂ layer on Ru(0001), with 3.8 OH per nm² (a model of ruthenium's native oxide)", "r²SCAN+rVV10": -1.75, "rev-vdW-DF2": -1.49, "optB88-vdW": -1.65}, {"member": "aminated monoclinic HfO₂(001), with 3.8 bridging NH₂ and 3.8 bridging OH per nm²", "r²SCAN+rVV10": -0.86, "rev-vdW-DF2": -0.69, "optB88-vdW": -0.87, "HSE06-D3(BJ)": -0.96}, {"member": "amorphous HfO₂ with 6.7 OH per nm²", "rev-vdW-DF2": -0.95, "optB88-vdW": -1.17, "HSE06-D3(BJ)": -1.27, "ωB97M-V": -1.17}, {"member": "amorphous MoO₃ with 4.1 OH per nm² (a model of molybdenum's native oxide)", "note": "D3's coefficients for Mo switch near these structures, by a step of about 0.18 eV for each such atom, so HSE06-D3(BJ)'s values are less sure.", "r²SCAN+rVV10": -0.9, "rev-vdW-DF2": -0.82, "HSE06-D3(BJ)": -0.83}, {"member": "amorphous SiO₂ with 4.1 F per nm²", "r²SCAN+rVV10": -0.65, "rev-vdW-DF2": -0.57, "optB88-vdW": -0.86, "HSE06-D3(BJ)": -0.73, "ωB97M-V": -0.72}, {"member": "amorphous SiO₂ with 4.1 OH per nm²", "rev-vdW-DF2": -0.9, "optB88-vdW": -1.14}, {"member": "amorphous SiO₂ with 4.1 Si–CH₃ per nm²", "r²SCAN+rVV10": -0.58, "rev-vdW-DF2": -0.56, "optB88-vdW": -0.81, "HSE06-D3(BJ)": -0.71, "ωB97M-V": -0.66}, {"member": "amorphous Si₂N₂O with 1.7 NH₂, 3.4 OH and 3.4 NH per nm²", "r²SCAN+rVV10": -0.73, "rev-vdW-DF2": -0.67, "optB88-vdW": -0.85, "HSE06-D3(BJ)": -0.8, "ωB97M-V": -0.73}, {"member": "amorphous Si₃N₄ with 4.3 F and 4.3 NH per nm²", "r²SCAN+rVV10": -0.7, "rev-vdW-DF2": -0.65, "optB88-vdW": -0.84, "HSE06-D3(BJ)": -0.8, "ωB97M-V": -0.78}, {"member": "amorphous Si₃N₄ with 4.3 NH₂ and 4.3 NH per nm²", "r²SCAN+rVV10": -0.77, "rev-vdW-DF2": -0.71, "optB88-vdW": -0.87, "HSE06-D3(BJ)": -0.88, "ωB97M-V": -0.77}, {"member": "amorphous Ta₂O₅ with 4.7 OH per nm²", "r²SCAN+rVV10": -1.26, "rev-vdW-DF2": -1.14, "optB88-vdW": -1.41, "ωB97M-V": -1.31}, {"member": "amorphous WO₃ with 4.1 OH per nm² (a model of tungsten's native oxide)", "note": "D3's coefficients for W switch near these structures, by a step of about 0.12 eV for each such atom, so HSE06-D3(BJ)'s values are less sure.", "r²SCAN+rVV10": -0.89, "rev-vdW-DF2": -0.82, "optB88-vdW": -1.02, "ωB97M-V": -0.85}, {"member": "bare C54-TiSi₂(001)", "r²SCAN+rVV10": -1.44, "optB88-vdW": -1.43}, {"member": "bare Co(0001)", "r²SCAN+rVV10": -1.6, "rev-vdW-DF2": -1.4, "optB88-vdW": -1.4}, {"member": "bare CoSi₂(111), ending in a Si–Co–Si trilayer", "r²SCAN+rVV10": -1.29}, {"member": "bare Cu(100)", "r²SCAN+rVV10": -1.25, "rev-vdW-DF2": -0.99, "optB88-vdW": -1.08}, {"member": "bare Cu(110)", "rev-vdW-DF2": -1.06, "optB88-vdW": -1.1}, {"member": "bare Cu(111)", "r²SCAN+rVV10": -1.14, "rev-vdW-DF2": -0.9, "optB88-vdW": -1.0}, {"member": "bare Ir(111)", "r²SCAN+rVV10": -1.95, "rev-vdW-DF2": -1.65, "optB88-vdW": -1.69}, {"member": "bare Mo(110)", "r²SCAN+rVV10": -2.05, "rev-vdW-DF2": -1.85, "optB88-vdW": -1.84}, {"member": "bare NiAl(110)", "rev-vdW-DF2": -0.83, "optB88-vdW": -0.86}, {"member": "bare NiSi(010), in the setting Pnma, whose b is the shortest axis", "r²SCAN+rVV10": -1.36, "rev-vdW-DF2": -1.17, "optB88-vdW": -1.2}, {"member": "bare Pt(111)", "r²SCAN+rVV10": -1.99, "rev-vdW-DF2": -1.67, "optB88-vdW": -1.73}, {"member": "bare Rh(111)", "rev-vdW-DF2": -1.65, "optB88-vdW": -1.62}, {"member": "bare Ru(0001)", "r²SCAN+rVV10": -2.08, "rev-vdW-DF2": -1.77, "optB88-vdW": -1.71}, {"member": "bare Ru(10-10)", "r²SCAN+rVV10": -2.3, "rev-vdW-DF2": -2.08}, {"member": "bare Ta(110)", "r²SCAN+rVV10": -2.08, "rev-vdW-DF2": -1.77, "optB88-vdW": -1.77}, {"member": "bare TiC(100)", "rev-vdW-DF2": -0.95}, {"member": "bare TiN(100)", "r²SCAN+rVV10": -1.06, "rev-vdW-DF2": -0.93}, {"member": "bare W(110)", "r²SCAN+rVV10": -2.16, "rev-vdW-DF2": -1.87, "optB88-vdW": -1.83}, {"member": "bare amorphous HfO₂", "r²SCAN+rVV10": -1.7, "rev-vdW-DF2": -1.48, "optB88-vdW": -1.66, "HSE06-D3(BJ)": -1.81, "ωB97M-V": -1.67}, {"member": "bare cubic TaN(100), distorted", "note": "Our TaN(100) has only three planes, which may be too few. ", "rev-vdW-DF2": -1.22, "optB88-vdW": -1.32}, {"member": "chlorinated monoclinic HfO₂(-111), with 2.3 terminal Cl and 6.9 bridging Cl per nm²", "r²SCAN+rVV10": -0.53, "rev-vdW-DF2": -0.48, "optB88-vdW": -0.64, "HSE06-D3(BJ)": -0.65, "ωB97M-V": -0.6}, {"member": "dried amorphous SiO₂, with strained, exposed Si and 1.4 free OH per nm²", "optB88-vdW": -1.35, "HSE06-D3(BJ)": -1.27, "ωB97M-V": -1.17}, {"member": "hydroxylated hexagonal La₂O₃(0001), with 10.0 OH per nm²", "note": "The face has rearranged under the bound molecule, in that 1 of its La–O bonds parted. The binding includes that, and no barrier to it was searched for.", "r²SCAN+rVV10": -0.82, "rev-vdW-DF2": -0.69, "optB88-vdW": -0.86, "HSE06-D3(BJ)": -0.98}, {"member": "hydroxylated monoclinic HfO₂(-111), with 2.3 terminal OH and 2.3 bridging OH per nm²", "r²SCAN+rVV10": -1.26, "rev-vdW-DF2": -1.06, "optB88-vdW": -1.25, "HSE06-D3(BJ)": -1.35, "ωB97M-V": -1.27}, {"member": "hydroxylated monoclinic ZrO₂(-111), with 4.5 bridging OH per nm²", "note": "The face has rearranged under the bound molecule, in that 1 of its Zr–O bonds parted. The binding includes that, and no barrier to it was searched for.", "r²SCAN+rVV10": -1.14, "optB88-vdW": -1.18, "HSE06-D3(BJ)": -1.36}, {"member": "hydroxylated rutile SnO₂(110), with 4.7 terminal OH and 4.7 bridging OH per nm²", "r²SCAN+rVV10": -0.67, "rev-vdW-DF2": -0.6, "optB88-vdW": -0.8, "HSE06-D3(BJ)": -0.71}, {"member": "hydroxylated wurtzite ZnO(0001), with 5.6 bridging OH per nm²", "note": "The face has rearranged under the bound molecule, in that 4 of its Zn–O bonds parted. The binding includes that, and no barrier to it was searched for.", "r²SCAN+rVV10": -0.95, "rev-vdW-DF2": -0.64, "optB88-vdW": -0.86, "HSE06-D3(BJ)": -0.9, "ωB97M-V": -0.86}, {"member": "methylated amorphous SiO₂ (a model of SiOCH), with 2.8 Si–CH₃ and 1.4 OH per nm²", "r²SCAN+rVV10": -0.76, "rev-vdW-DF2": -0.75, "optB88-vdW": -0.96, "HSE06-D3(BJ)": -0.87, "ωB97M-V": -0.77}, {"member": "wurtzite CoO(0001) with 5.7 bridging OH per nm² (a model of cobalt's native oxide)", "note": "The face has rearranged under the bound molecule, in that 1 of its Co–O bonds parted. The binding includes that, and no barrier to it was searched for. On the cobalt oxide, rev-vdW-DF2 and optB88-vdW nearly close the slab's gap (to 0.1 and 0.2 eV, against 0.9 in r²SCAN+rVV10 and 2.6 in HSE06-D3(BJ)), so their values there deserve less trust. For two layers' loss by heat they put the products 0.4 to 1.1 eV (18 to 36%) below r²SCAN+rVV10's, where HSE06-D3(BJ) put them 0.3 eV above.", "r²SCAN+rVV10": -1.12, "rev-vdW-DF2": -1.09, "optB88-vdW": -1.26}, {"member": "α-cristobalite SiO₂(101) with 4.9 Cl per nm²", "r²SCAN+rVV10": -0.41, "rev-vdW-DF2": -0.37, "optB88-vdW": -0.56, "HSE06-D3(BJ)": -0.48, "ωB97M-V": -0.48}, {"member": "α-cristobalite SiO₂(101) with 4.9 OCH₃ per nm²", "r²SCAN+rVV10": -0.51, "rev-vdW-DF2": -0.41, "optB88-vdW": -0.62, "HSE06-D3(BJ)": -0.51}, {"member": "α-cristobalite SiO₂(101) with 4.9 Si–H per nm²", "r²SCAN+rVV10": -0.42, "rev-vdW-DF2": -0.37, "optB88-vdW": -0.56, "HSE06-D3(BJ)": -0.5, "ωB97M-V": -0.47}, {"member": "α-cristobalite SiO₂(101) with 4.9 single silanols per nm²", "r²SCAN+rVV10": -0.71, "rev-vdW-DF2": -0.65, "optB88-vdW": -0.83, "HSE06-D3(BJ)": -0.77, "ωB97M-V": -0.68}, {"member": "β-Si₃N₄(0001) with 6.0 Cl and 6.0 NH per nm²", "r²SCAN+rVV10": -0.37, "optB88-vdW": -0.49, "HSE06-D3(BJ)": -0.43, "ωB97M-V": -0.42}, {"member": "β-Si₃N₄(0001) with 6.0 OH and 6.0 NH per nm²", "r²SCAN+rVV10": -0.62, "rev-vdW-DF2": -0.54, "optB88-vdW": -0.71, "HSE06-D3(BJ)": -0.64, "ωB97M-V": -0.65}, {"member": "β-Si₃N₄(0001) with 6.0 Si–H and 6.0 NH per nm²", "r²SCAN+rVV10": -0.56, "rev-vdW-DF2": -0.53, "optB88-vdW": -0.68, "HSE06-D3(BJ)": -0.67, "ωB97M-V": -0.63}, {"member": "θ-TaN(0001), with a full layer of NH in the places of the next N", "r²SCAN+rVV10": -0.63, "rev-vdW-DF2": -0.53, "optB88-vdW": -0.68}]}, {"quantity": "the energy of the fastest reaction's top, from the reactants, in eV", "methods_and_checks": ["Plane-wave PAW DFT on slabs in the DFT code. Learned potentials proposed the structures, r²SCAN+rVV10 converged them, and any other method is a single point on those. Energies have no zero-point terms. The fastest of the searched reactions is taken for each member, by transition-state theory at 250 °C and 10 Pa, so its sort can change along the series. No rate can exceed the gas's collisions with a site. A star marks what is bound to the surface, and an amorphous face is one small patch, whose sites may not be typical. A product can fall back until its by-product leaves, or until a further step uses it up, which is assumed to take a second. An H atom that splits off an arriving molecule on a metal is assumed not to return. This method's transition states missed our check against measurements: r²SCAN+rVV10 put 18 of 19, mostly of small molecules on silicon and metals, lower against the gas than experiments do, and was off by 0.38 eV on average (76% of their mean size, or 3.7 decades in a rate at 250 °C), and rev-vdW-DF2 by 0.30 eV (59%). A second check judged r²SCAN+rVV10's mean errors by pass marks that we fixed beforehand. Its measurements are mostly of small molecules, and its desorptions mostly of weakly bound ones, near 200 K. The 55 free-energy barriers to desorption from metals were 22% off, mostly too high, which passes, but is no better than guessing one value for all (rev-vdW-DF2 was 30% off, mostly too low, and misses). Without Au and Ag r²SCAN+rVV10's error is 32%, which would miss. The 31 on bare oxides and graphite were 18% off, which passes (rev-vdW-DF2 was 29% off, and misses). The 20 prefactors of desorption were 1.5 decades off, mostly too high, which only just passes, but is no better than guessing one value for all. The 16 free-energy barriers to a first reaction on metals were 26% off, mostly too low, which misses (rev-vdW-DF2 was 26% off, mostly too low, and misses). The 14 free-energy barriers to a layer's decomposition on metals were 51% off, mostly too high, which misses, and is no better than guessing one value for all (rev-vdW-DF2 was 50% off, and misses). The worst was four times too high, in a perfect layer that left its fragments no free site, and 3 more layers gave no value. The 10 chances that a precursor reacts at a collision were 4.2 decades off, too high in 8, which misses, and is no better than guessing one value for all (rev-vdW-DF2 was 4.0 decades off, too high in 8, and misses). About half of those references are our estimates from the dose that saturates a face, whereas the calculation is for its best site. The 12 chances that H₂ or CH₄ reacts at a collision with a metal were 1.6 decades off, too high in 12, which passes (rev-vdW-DF2 was 1.0 decades off, too high in 10, and passes). The 43 full layers' densities were 27% off, which misses. On metals the outcome was right for 42 of 43 molecules that react on heating, and 18 of 27 that leave whole, which misses. Another 5 of its slowest cases hadn't ended. No rate was checked for a precursor of Mo, Ru or Hf, on a native oxide, or for any precursor on a layer. These are calculated steps on ideal slabs, and no forecast of whether or where a film grows, even where the methods agree. A rule that we built on such steps called 22 of 50 published cases of selective deposition rightly (44%), where always saying “no selectivity” gets 25."], "members": [{"member": "4H-SiC(0001), with one H on each top Si atom", "note": "Si–H* + BuSH → Si–SBu* + H₂.", "r²SCAN+rVV10": 1.81, "optB88-vdW": 1.75, "HSE06-D3(BJ)": 1.66, "ωB97M-V": 2.02}, {"member": "4H-SiC(0001), with one OH on each top Si atom", "note": "OH* + BuSH → SBu* + H₂O. A stretch of its way has no located saddle, and a higher one may lie there. One of its bonds parts where no saddle was located, so its saddle is that of another stage. ", "r²SCAN+rVV10": 2.66, "rev-vdW-DF2": 2.61, "optB88-vdW": 2.6, "HSE06-D3(BJ)": 2.55, "ωB97M-V": 2.87}, {"member": "AlN(0001), with NH₂ on three in four of the top Al atoms and NH₃ on the rest", "note": "NH₂* + BuSH → SBu* + NH₃. Its saddle is very loose, or another motion's.", "r²SCAN+rVV10": 1.43, "rev-vdW-DF2": 1.39, "optB88-vdW": 1.24, "HSE06-D3(BJ)": 1.43}, {"member": "Co(0001), with a full layer of H in fcc hollows", "note": "BuSH → SBu* + H*, by S–H scission.", "r²SCAN+rVV10": 0.23, "rev-vdW-DF2": 0.34, "optB88-vdW": 0.36}, {"member": "Cu(100), with half a layer of Cl in fourfold hollows (c(2×2))", "note": "Cl* + BuSH → SBu* + HCl.", "r²SCAN+rVV10": 0.85, "rev-vdW-DF2": 0.77, "optB88-vdW": 0.66}, {"member": "Cu₂O(100) with 5.6 bridging OH per nm² (a model of copper's native oxide)", "note": "OH* + BuSH → SBu* + H₂O.", "r²SCAN+rVV10": -0.26, "rev-vdW-DF2": -0.1, "optB88-vdW": -0.22, "HSE06-D3(BJ)": -0.21}, {"member": "GaN(0001), with OH on three in four of the top Ga atoms and H₂O on the rest", "note": "OH* + BuSH → SBu* + H₂O.", "r²SCAN+rVV10": 0.44, "rev-vdW-DF2": 0.53, "optB88-vdW": 0.46, "HSE06-D3(BJ)": 0.43, "ωB97M-V": 0.73}, {"member": "Ge(100)-(2×1), with one H on each dimer atom", "note": "BuSH → SBu* + H*, by S–H scission. Our H-terminated Ge(100) is taken to keep all its H, but a dimer's loss of H₂ costs only 1.3 eV on average in r²SCAN+rVV10. So a hot face has some bare dimers, whose reactions are left out, and can outweigh those that are given.", "r²SCAN+rVV10": 0.95, "rev-vdW-DF2": 0.79, "optB88-vdW": 0.65, "HSE06-D3(BJ)": 0.86, "ωB97M-V": 1.1}, {"member": "Mo(110), with half a layer of O in threefold hollows (2×1)", "note": "BuSH → SBu* + H*, by S–H scission, on the face's metal atoms.", "r²SCAN+rVV10": -1.09}, {"member": "Ru(0001), with a full layer of H in fcc hollows", "note": "BuSH → SBu* + H*, by S–H scission.", "r²SCAN+rVV10": 0.31, "rev-vdW-DF2": 0.36}, {"member": "Ru(0001), with a quarter layer of O in hcp hollows (2×2)", "note": "BuSH → SBu* + H*, by S–H scission, on the face's metal atoms.", "rev-vdW-DF2": -1.1}, {"member": "Si(100)-(2×1), with one Cl on each dimer atom", "note": "Cl* + BuSH → SBu* + HCl. One of its bonds parts where no saddle was located, so its saddle is that of another stage.", "r²SCAN+rVV10": 0.37, "rev-vdW-DF2": 0.29, "optB88-vdW": 0.19, "HSE06-D3(BJ)": 0.28}, {"member": "Si(100)-(2×1), with one H on each dimer atom", "note": "BuSH → SBu* + H*, by S–H scission, opening one of the face's Si–Si bonds. Our H-terminated Si(100) is taken to keep all its H, but a dimer's loss of H₂ costs only 2.2 eV on average in r²SCAN+rVV10. So a hot face has some bare dimers, whose reactions are left out, and can outweigh those that are given.", "rev-vdW-DF2": 0.92, "optB88-vdW": 0.83, "HSE06-D3(BJ)": 0.87, "ωB97M-V": 1.06}, {"member": "Si(100)-(2×1), with one NH₂ and one H on each dimer, and every NH₂ on the same side of the row", "note": "NH₂* + BuSH → SBu* + NH₃.", "r²SCAN+rVV10": -0.03, "rev-vdW-DF2": -0.1, "optB88-vdW": -0.15, "HSE06-D3(BJ)": -0.15, "ωB97M-V": 0.03}, {"member": "Si(100)-(2×1), with one OH and one H on each dimer, and every OH on the same side of the row", "note": "OH* + BuSH → SBu* + H₂O.", "r²SCAN+rVV10": 0.42, "rev-vdW-DF2": 0.34, "optB88-vdW": 0.31, "HSE06-D3(BJ)": 0.33, "ωB97M-V": 0.5}, {"member": "Si(110), with one H on each top Si atom", "note": "Si–H* + BuSH → Si–SBu* + H₂.", "r²SCAN+rVV10": 1.4, "rev-vdW-DF2": 1.31, "optB88-vdW": 1.28, "HSE06-D3(BJ)": 1.35, "ωB97M-V": 1.68}, {"member": "Si₀.₅Ge₀.₅(100), with OH on each dimer's Si and H on its Ge, on alternate sides of the row", "note": "BuSH → SBu* + H*, by S–H scission, opening one of the face's Si–Ge bonds.", "r²SCAN+rVV10": 0.56, "rev-vdW-DF2": 0.5, "optB88-vdW": 0.37, "HSE06-D3(BJ)": 0.52, "ωB97M-V": 0.66}, {"member": "Si₀.₅Ge₀.₅(100)-(2×1), with one H on each dimer atom", "note": "BuSH → SBu* + H*, by S–H scission, opening one of the face's Si–Ge bonds. A stretch of its way has no located saddle, and a higher one may lie there. One of its bonds parts where no saddle was located, so its saddle is that of another stage. Our H-terminated SiGe(100) is taken to keep all its H, but a dimer's loss of H₂ costs only 1.7 eV on average in r²SCAN+rVV10. So a hot face has some bare dimers, whose reactions are left out, and can outweigh those that are given.", "r²SCAN+rVV10": 0.76, "rev-vdW-DF2": 0.64, "optB88-vdW": 0.52, "HSE06-D3(BJ)": 0.66, "ωB97M-V": 0.8}, {"member": "TiN(111), with a full layer of F in the places of the next N", "note": "F* + BuSH → SBu* + HF.", "r²SCAN+rVV10": 0.96, "rev-vdW-DF2": 1.23, "optB88-vdW": 1.15}, {"member": "TiN(111), with a full layer of O in the places of the next N, and H on one O in three", "note": "OH* + BuSH → SBu* + H₂O. Our oxidised TiN ends in a closed, ordered layer, in which each O is bonded to three Ti, with no terminal OH or open Ti. In r²SCAN+rVV10 at 250 °C, eight inhibitors reacted 3 to 26 decades more slowly on it than on our amorphous TiO₂, so a real, disordered oxide on TiN may be far more reactive.", "r²SCAN+rVV10": 2.08, "rev-vdW-DF2": 2.1, "optB88-vdW": 1.97}, {"member": "W(110), with half a layer of O in threefold hollows (2×1)", "note": "BuSH → SBu* + H*, by S–H scission, on the face's metal atoms.", "r²SCAN+rVV10": -1.06, "rev-vdW-DF2": -0.89, "optB88-vdW": -0.92}, {"member": "a disordered RuO₂ layer on Ru(0001), with 3.8 OH per nm² (a model of ruthenium's native oxide)", "note": "OH* + BuSH → SBu* + H₂O.", "r²SCAN+rVV10": -0.82, "rev-vdW-DF2": -0.63, "optB88-vdW": -0.73}, {"member": "aminated monoclinic HfO₂(001), with 3.8 bridging NH₂ and 3.8 bridging OH per nm²", "note": "NH₂* + BuSH → SBu* + NH₃. In r²SCAN+rVV10 its products lie 0.31 eV above that top, which can matter more to its rate. Another reaction is quicker, but mostly turns back (BuSH → SBu* + H*, by S–H scission).", "r²SCAN+rVV10": -0.39, "rev-vdW-DF2": -0.24, "optB88-vdW": -0.36, "HSE06-D3(BJ)": -0.46, "ωB97M-V": -0.22}, {"member": "amorphous HfO₂ with 6.7 OH per nm²", "note": "OH* + BuSH → SBu* + H₂O. In r²SCAN+rVV10 its products lie 0.45 eV above that top, which can matter more to its rate.", "r²SCAN+rVV10": -0.52, "rev-vdW-DF2": -0.36, "optB88-vdW": -0.52, "HSE06-D3(BJ)": -0.62, "ωB97M-V": -0.39}, {"member": "amorphous MoO₃ with 4.1 OH per nm² (a model of molybdenum's native oxide)", "note": "OH* + BuSH → SBu* + H₂O. Its saddle is DFT's version of a proposed path's top, and wasn't joined to the reactants and the product, so a higher one may lie on the way. Another path is quicker, but mostly turns back (OH* + BuSH → SBu* + H₂O). D3's coefficients for Mo switch near these structures, by a step of about 0.18 eV for each such atom, so HSE06-D3(BJ)'s values are less sure.", "r²SCAN+rVV10": 0.25, "rev-vdW-DF2": 0.18, "optB88-vdW": 0.04, "HSE06-D3(BJ)": 0.09, "ωB97M-V": 0.54}, {"member": "amorphous SiO₂ with 4.1 F per nm²", "note": "F* + BuSH → SBu* + HF. Another reaction is quicker, but mostly turns back (BuSH → SBu* + H*, by S–H scission, opening one of the face's Si–O bonds).", "r²SCAN+rVV10": 1.17, "rev-vdW-DF2": 1.09, "optB88-vdW": 0.95, "ωB97M-V": 1.31}, {"member": "amorphous SiO₂ with 4.1 OH per nm²", "note": "OH* + BuSH → SBu* + H₂O.", "r²SCAN+rVV10": 0.67, "rev-vdW-DF2": 0.68, "optB88-vdW": 0.47, "HSE06-D3(BJ)": 0.61, "ωB97M-V": 0.79}, {"member": "amorphous SiO₂ with 4.1 Si–CH₃ per nm²", "note": "BuSH → SBu* + H*, by S–H scission, opening one of the face's Si–O bonds.", "r²SCAN+rVV10": 0.66, "rev-vdW-DF2": 0.65, "optB88-vdW": 0.49, "HSE06-D3(BJ)": 0.52, "ωB97M-V": 0.78}, {"member": "amorphous Si₂N₂O with 1.7 NH₂, 3.4 OH and 3.4 NH per nm²", "note": "NH₂* + BuSH → SBu* + NH₃.", "r²SCAN+rVV10": 0.39, "rev-vdW-DF2": 0.42, "optB88-vdW": 0.25, "HSE06-D3(BJ)": 0.31, "ωB97M-V": 0.39}, {"member": "amorphous Si₃N₄ with 4.3 F and 4.3 NH per nm²", "note": "BuSH → SBu* + H*, by S–H scission, opening one of the face's Si–N bonds.", "r²SCAN+rVV10": 0.27, "rev-vdW-DF2": 0.28, "optB88-vdW": 0.16, "HSE06-D3(BJ)": 0.22, "ωB97M-V": 0.47}, {"member": "amorphous Si₃N₄ with 4.3 NH₂ and 4.3 NH per nm²", "note": "NH₂* + BuSH → SBu* + NH₃. Another reaction is quicker, but mostly turns back (BuSH → SBu* + H*, by S–H scission, opening one of the face's Si–N bonds).", "r²SCAN+rVV10": 0.28, "rev-vdW-DF2": 0.25, "optB88-vdW": 0.14, "HSE06-D3(BJ)": 0.14, "ωB97M-V": 0.3}, {"member": "amorphous Ta₂O₅ with 4.7 OH per nm²", "note": "OH* + BuSH → SBu* + H₂O. Another proposed path, which might be lower, came to nothing in DFT. Another reaction is quicker, but mostly turns back (BuSH → SBu* + H*, by S–H scission).", "r²SCAN+rVV10": -0.17, "rev-vdW-DF2": -0.05, "optB88-vdW": -0.23, "HSE06-D3(BJ)": -0.27, "ωB97M-V": 0.0}, {"member": "amorphous WO₃ with 4.1 OH per nm² (a model of tungsten's native oxide)", "note": "OH* + BuSH → SBu* + H₂O. Its top is no saddle, but a structure on the way that stands in for one, so it's rough. Another reaction is quicker, but mostly turns back (BuSH → SBu* + H*, by S–H scission). D3's coefficients for W switch near these structures, by a step of about 0.12 eV for each such atom, so HSE06-D3(BJ)'s values are less sure.", "rev-vdW-DF2": 0.46, "optB88-vdW": 0.33, "HSE06-D3(BJ)": 0.51, "ωB97M-V": 0.81}, {"member": "bare C54-TiSi₂(001)", "note": "BuSH → SBu* + H*, by S–H scission.", "r²SCAN+rVV10": -1.14, "rev-vdW-DF2": -1.09}, {"member": "bare Co(0001)", "note": "BuSH → SBu* + H*, by S–H scission.", "r²SCAN+rVV10": -1.35, "rev-vdW-DF2": -1.16}, {"member": "bare CoSi₂(111), ending in a Si–Co–Si trilayer", "note": "BuSH → SBu* + H*, by S–H scission.", "r²SCAN+rVV10": -0.86, "rev-vdW-DF2": -0.66, "optB88-vdW": -0.64}, {"member": "bare Cu(100)", "note": "BuSH → SBu* + H*, by S–H scission.", "r²SCAN+rVV10": -0.92, "rev-vdW-DF2": -0.59, "optB88-vdW": -0.6}, {"member": "bare Cu(110)", "note": "BuSH → SBu* + H*, by S–H scission.", "rev-vdW-DF2": -0.76, "optB88-vdW": -0.77}, {"member": "bare Cu(111)", "note": "BuSH → SBu* + H*, by S–H scission.", "r²SCAN+rVV10": -0.73, "rev-vdW-DF2": -0.43, "optB88-vdW": -0.44}, {"member": "bare Ir(111)", "note": "BuSH → SBu* + H*, by S–H scission.", "r²SCAN+rVV10": -1.68, "rev-vdW-DF2": -1.41, "optB88-vdW": -1.41}, {"member": "bare Mo(110)", "note": "BuSH → SBu* + H*, by S–H scission.", "r²SCAN+rVV10": -1.91, "rev-vdW-DF2": -1.7, "optB88-vdW": -1.67}, {"member": "bare NiAl(110)", "note": "BuSH → SBu* + H*, by S–H scission. Its top has no imaginary vibration among the atoms that were moved, so it's very flat, or needs more of the face to move.", "r²SCAN+rVV10": -0.72, "rev-vdW-DF2": -0.58, "optB88-vdW": -0.59}, {"member": "bare NiSi(010), in the setting Pnma, whose b is the shortest axis", "note": "BuSH → SBu* + H*, by S–H scission.", "r²SCAN+rVV10": -1.28, "optB88-vdW": -1.18}, {"member": "bare Pt(111)", "note": "BuSH → SBu* + H*, by S–H scission.", "r²SCAN+rVV10": -1.79, "rev-vdW-DF2": -1.48, "optB88-vdW": -1.53}, {"member": "bare Rh(111)", "note": "BuSH → SBu* + H*, by S–H scission.", "r²SCAN+rVV10": -1.78, "rev-vdW-DF2": -1.48, "optB88-vdW": -1.46}, {"member": "bare Ru(0001)", "note": "BuSH → SBu* + H*, by S–H scission.", "rev-vdW-DF2": -1.64, "optB88-vdW": -1.57}, {"member": "bare Ru(10-10)", "note": "BuSH → SBu* + H*, by S–H scission. A path with no barrier was found."}, {"member": "bare Ta(110)", "note": "BuSH → SBu* + H*, by S–H scission. A path with no barrier was found."}, {"member": "bare TiC(100)", "note": "BuSH → SBu* + H*, by S–H scission.", "r²SCAN+rVV10": -0.71, "rev-vdW-DF2": -0.62, "optB88-vdW": -0.7}, {"member": "bare TiN(100)", "note": "BuSH → SBu* + H*, by S–H scission, on the face's metal atoms.", "r²SCAN+rVV10": -0.4, "rev-vdW-DF2": -0.21, "optB88-vdW": -0.37}, {"member": "bare W(110)", "note": "BuSH → SBu* + H*, by S–H scission. A path with no barrier was found."}, {"member": "bare amorphous HfO₂", "note": "BuSH → SBu* + H*, by S–H scission. A path with no barrier was found."}, {"member": "bare cubic TaN(100), distorted", "note": "BuSH → SBu* + H*, by S–H scission, on the face's metal atoms. Our TaN(100) has only three planes, which may be too few. ", "r²SCAN+rVV10": -1.2, "rev-vdW-DF2": -1.08, "optB88-vdW": -1.16}, {"member": "chlorinated monoclinic HfO₂(-111), with 2.3 terminal Cl and 6.9 bridging Cl per nm²", "note": "Cl* + BuSH → SBu* + HCl.", "r²SCAN+rVV10": 1.19, "rev-vdW-DF2": 1.19, "optB88-vdW": 1.1, "HSE06-D3(BJ)": 1.04, "ωB97M-V": 1.31}, {"member": "dried amorphous SiO₂, with strained, exposed Si and 1.4 free OH per nm²", "note": "BuSH → SBu* + H*, by S–H scission, opening one of the face's Si–O bonds.", "r²SCAN+rVV10": -0.72, "rev-vdW-DF2": -0.69, "optB88-vdW": -0.87, "HSE06-D3(BJ)": -0.76, "ωB97M-V": -0.54}, {"member": "hydroxylated hexagonal La₂O₃(0001), with 10.0 OH per nm²", "note": "OH* + BuSH → SBu* + H₂O. A path with no barrier was found. The face has rearranged under the bound molecule, in that 1 of its La–O bonds parted. The binding includes that, and no barrier to it was searched for."}, {"member": "hydroxylated monoclinic HfO₂(-111), with 2.3 terminal OH and 2.3 bridging OH per nm²", "note": "OH* + BuSH → SBu* + H₂O. In r²SCAN+rVV10 its products lie 0.53 eV above that top, which can matter more to its rate.", "r²SCAN+rVV10": -0.8, "rev-vdW-DF2": -0.59, "optB88-vdW": -0.73, "HSE06-D3(BJ)": -0.9, "ωB97M-V": -0.66}, {"member": "hydroxylated monoclinic ZrO₂(-111), with 4.5 bridging OH per nm²", "note": "OH* + BuSH → SBu* + H₂O. A path with no barrier was found. The face has rearranged under the bound molecule, in that 1 of its Zr–O bonds parted. The binding includes that, and no barrier to it was searched for."}, {"member": "hydroxylated rutile SnO₂(110), with 4.7 terminal OH and 4.7 bridging OH per nm²", "note": "OH* + BuSH → SBu* + H₂O.", "r²SCAN+rVV10": 0.54, "rev-vdW-DF2": 0.5, "optB88-vdW": 0.34, "HSE06-D3(BJ)": 0.53}, {"member": "hydroxylated wurtzite ZnO(0001), with 5.6 bridging OH per nm²", "note": "OH* + BuSH → SBu* + H₂O. A path with no barrier was found. The face has rearranged under the bound molecule, in that 4 of its Zn–O bonds parted. The binding includes that, and no barrier to it was searched for."}, {"member": "methylated amorphous SiO₂ (a model of SiOCH), with 2.8 Si–CH₃ and 1.4 OH per nm²", "note": "OH* + BuSH → SBu* + H₂O. Another reaction is quicker, but mostly turns back (BuSH → SBu* + H*, by S–H scission, opening one of the face's Si–O bonds).", "r²SCAN+rVV10": 0.92, "optB88-vdW": 0.81, "HSE06-D3(BJ)": 0.89, "ωB97M-V": 1.05}, {"member": "wurtzite CoO(0001) with 5.7 bridging OH per nm² (a model of cobalt's native oxide)", "note": "OH* + BuSH → SBu* + H₂O. In r²SCAN+rVV10 its products lie 0.50 eV above that top, which can matter more to its rate. The face has rearranged under the bound molecule, in that 1 of its Co–O bonds parted. The binding includes that, and no barrier to it was searched for. On the cobalt oxide, rev-vdW-DF2 and optB88-vdW nearly close the slab's gap (to 0.1 and 0.2 eV, against 0.9 in r²SCAN+rVV10 and 2.6 in HSE06-D3(BJ)), so their values there deserve less trust. For two layers' loss by heat they put the products 0.4 to 1.1 eV (18 to 36%) below r²SCAN+rVV10's, where HSE06-D3(BJ) put them 0.3 eV above.", "r²SCAN+rVV10": -1.02, "rev-vdW-DF2": -0.95, "optB88-vdW": -1.12}, {"member": "α-cristobalite SiO₂(101) with 4.9 Cl per nm²", "note": "Cl* + BuSH → SBu* + HCl.", "r²SCAN+rVV10": 1.0, "rev-vdW-DF2": 0.98, "optB88-vdW": 0.86, "ωB97M-V": 1.04}, {"member": "α-cristobalite SiO₂(101) with 4.9 OCH₃ per nm²", "note": "OMe* + BuSH → SBu* + MeOH.", "r²SCAN+rVV10": 1.39, "rev-vdW-DF2": 1.43, "optB88-vdW": 1.28, "HSE06-D3(BJ)": 1.37, "ωB97M-V": 1.39}, {"member": "α-cristobalite SiO₂(101) with 4.9 Si–H per nm²", "note": "Si–H* + BuSH → Si–SBu* + H₂.", "r²SCAN+rVV10": 1.53, "rev-vdW-DF2": 1.54, "optB88-vdW": 1.46, "HSE06-D3(BJ)": 1.53, "ωB97M-V": 1.78}, {"member": "α-cristobalite SiO₂(101) with 4.9 single silanols per nm²", "note": "OH* + BuSH → SBu* + H₂O.", "r²SCAN+rVV10": 0.84, "rev-vdW-DF2": 0.83, "optB88-vdW": 0.73, "HSE06-D3(BJ)": 0.79, "ωB97M-V": 0.99}, {"member": "β-Si₃N₄(0001) with 6.0 Cl and 6.0 NH per nm²", "note": "Cl* + BuSH → SBu* + HCl.", "r²SCAN+rVV10": 1.54, "rev-vdW-DF2": 1.44, "optB88-vdW": 1.32, "HSE06-D3(BJ)": 1.55, "ωB97M-V": 1.65}, {"member": "β-Si₃N₄(0001) with 6.0 OH and 6.0 NH per nm²", "note": "OH* + BuSH → SBu* + H₂O.", "r²SCAN+rVV10": 1.81, "rev-vdW-DF2": 1.77, "optB88-vdW": 1.7, "HSE06-D3(BJ)": 1.77, "ωB97M-V": 1.98}, {"member": "β-Si₃N₄(0001) with 6.0 Si–H and 6.0 NH per nm²", "note": "Si–H* + BuSH → Si–SBu* + H₂.", "r²SCAN+rVV10": 1.46, "rev-vdW-DF2": 1.47, "optB88-vdW": 1.41, "HSE06-D3(BJ)": 1.41, "ωB97M-V": 1.68}]}, {"quantity": "the fastest reaction's barrier from the bound molecule, in eV"}, {"quantity": "the fastest reaction's effective free-energy barrier G at 250 °C and 10 Pa, in eV, such that its rate for a site is (kT/h) exp(−G/kT)"}]}